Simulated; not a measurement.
{"formula": "Hf3Rh", "space_group": "P4/mmm", "property": "relaxed structure and formation energy", "method": {"name": "r²SCAN", "program": "dft", "known_error": "On alloys and other crystals with few anions or none in our tests, it missed measured formation enthalpies by 0.05 eV per atom and volumes by 1.5% on average. Its competing phases and elements may have used any of our builds. Put on one zero, their energies agreed within 0.13 meV per atom in nine of ten, but about one magnetic run in fifty ended in another state."}, "notes": ["A learned potential took the relaxation's first steps, and DFT finished it. No distortion of lower symmetry was looked for, except any that an order of spins or orbitals brings, so the crystal may be unstable against one.", "The values with spin–orbit coupling rest on a further run, with no atom moved. All the others leave it out.", "The hull is built from a list of measured and predicted phases of these elements, in the same method. Most of those were relaxed by a learned potential and then loosely by DFT, which in a few left the potential's cell as it was.", "In our tests the cohesive energies of 22 transition metals missed by 0.4 eV per atom on average, and a compound carries its elements' errors in proportion.", "The states at the Fermi level are averaged over about 0.1 eV.", "A label such as Hf1 counts that element's sites, in the structure's order.", "The formation energy is relative to hcp Hf and fcc Rh."], "structure": {"cell": {"a": 3.265, "c": 7.331}, "sites": [["Hf", "1a", 0, 0, 0], ["Hf", "2h", 0.5, 0.5, 0.2802], ["Rh", "1b", 0, 0, 0.5]], "relaxed_in": "r²SCAN", "before_relaxation": {"source": "a calculated one from the Alexandria database", "space_group": "P4/mmm", "cell": {"a": 3.286, "c": 7.317}, "sites": [["Hf", "1a", 0, 0, 0], ["Hf", "2h", 0.5, 0.5, 0.28], ["Rh", "1b", 0, 0, 0.5]]}}, "values": {"formation_energy_eV_per_atom": -0.451, "energy_above_hull_meV_per_atom": 30, "cohesive_energy_eV_per_atom": 6.58, "band_gap_eV": 0.0, "states_at_fermi_level_per_eV_per_atom": 0.94, "unenhanced_sommerfeld_coefficient_mJ_per_K2_per_mol_of_atoms": 2.22, "density_g_per_cm3": 13.57, "volume_Å3_per_atom": 19.53, "magnetic_order": "none", "formation_energy_with_spin_orbit_eV_per_atom": -0.455, "band_gap_with_spin_orbit_eV": 0.0, "states_at_fermi_level_with_spin_orbit_per_eV_per_atom": 0.92, "dimensions_of_bonding": 3, "is_polar": false, "nearest_neighbours_Å": {"Hf–Rh": 2.82, "Hf–Hf": 3.09}, "neighbours": {"Hf1": "12 Hf (8 at 3.09 and 4 at 3.26 Å)", "Hf2": "4 Rh at 2.82 Å and 9 Hf (4 at 3.09, 1 at 3.22 and 4 at 3.26 Å)", "Rh": "8 Hf at 2.82 Å and 4 Rh at 3.26 Å"}, "lowest_mixture_of_other_formulas": [{"formula": "Hf2Rh", "space_group": "I4/mmm", "share_of_atoms": 0.75, "formation_energy_eV_per_atom": -0.641, "structure_is_by_analogy": true}, {"formula": "Hf", "share_of_atoms": 0.25}], "energy_above_that_mixture_meV_per_atom": 30}, "notes_on_the_results": {"notes": ["Another structure of this formula, one built by analogy with a form of Zr₃Rh, in space group I-42m, lies 7 meV per atom above the crystal.", "No lower state came from starting with parallel or opposed spins."]}, "run_times": {"relaxation_and_ground_state": ["The learned potential PET-MAD, first guess at the structure, which DFT may not use (4 atoms): 22 s on 4 vCPUs (AMD EPYC).", "r²SCAN single point, 17 runs: from 7 s (4 atoms, 384 k-points, light settings) to 24 s (8 atoms, 192 k-points, spin-polarised, light settings) on 4 vCPUs (AMD EPYC), summing to 3.8 min.", "r²SCAN relaxation (4 atoms, 486 k-points, 5 steps): 14 s on 4 vCPUs (AMD EPYC).", "r²SCAN relaxation (4 atoms, 2,700 k-points, 5 steps): 14 s on 16 vCPUs (AMD EPYC).", "r²SCAN single point with band energies (4 atoms, 576 k-points, bands at 270 k-points): 18 s on 4 vCPUs (AMD EPYC).", "r²SCAN single point with density of states (4 atoms, 2,000 k-points): 20 s on 4 vCPUs (AMD EPYC).", "r²SCAN+SOC single point with density of states (4 atoms, 2,000 k-points): 26 s on 16 vCPUs (AMD EPYC).", "Together these used 31 vCPU-minutes."]}}